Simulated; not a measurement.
{"formula": "ScTi4Pt5", "space_group": "P4/mmm", "property": "Bader charges", "method": {"name": "r²SCAN, with Bader's analysis of the density", "program": "our DFT code", "known_error": "In our tests on over 100 crystals, our DFT code's and VASP's mean charges of an element differed by 0.01 e in the median, and by about 0.3 e at most, in perchlorates, where our DFT code's match a calculation with all the electrons."}, "notes": ["Sites are numbered by element in the order of the structure's list, and are given only where an element's atoms differ by 0.05 e or more.", "A Bader charge is not an oxidation state: in a salt it's usually smaller, and in an alloy it also counts how the atoms share the space.", "Our own script averages the atoms' charges, and gives any maximum of the density on a bond between two like atoms of a non-metal or metalloid to those atoms.", "Electrons between the atoms, as in an electride, count as an atom's unless the density has a maximum there.", "The values leave out spin–orbit coupling.", "The remaining notes are on the crystal's structure and ground state.", "r²SCAN can give a metal moments that are too large, or that the real one lacks, and can choose the wrong order."], "caution": "The crystal's structure or ground state is in some doubt; see the notes after the results.", "structure": {"cell": {"a": 2.854, "c": 19.312}, "sites": [["Sc", "1a", 0, 0, 0], ["Ti", "2g", 0, 0, 0.2021], ["Ti", "2g", 0, 0, 0.4008], ["Pt", "1d", 0.5, 0.5, 0.5], ["Pt", "2h", 0.5, 0.5, 0.1048], ["Pt", "2h", 0.5, 0.5, 0.3012]], "relaxed_in": "r²SCAN", "starting_structure": "a calculated one from the Alexandria database"}, "values": {"mean_charges_e": {"Sc": 1.53, "Ti": 1.43, "Pt": -1.45}, "charges_of_unlike_sites_e": {"Pt1": -1.43, "Pt2": -1.49, "Pt3": -1.42}, "mean_basin_volumes_Å3": {"Sc": 10.0, "Ti": 9.8, "Pt": 21.6}}, "ground_state": {"method": "r²SCAN", "program": "our DFT code", "energy_above_hull_meV_per_atom": 64, "magnetic_order": "antiferromagnetic", "kind_of_order_is_decided_in_this_method": false}, "notes_on_the_results": {"notes": ["The remaining notes are on the crystal's structure and ground state.", "The magnetic order is undecided, since the lowest states are too close to rank with confidence."]}, "run_times": {"this_property": ["Our DFT code, r²SCAN single point with Bader charges (10 atoms, 576 k-points, spin-polarised): 42 s on 16 vCPUs (AMD EPYC)."]}}